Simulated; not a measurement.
{"formula": "Rb3CeNp2S6", "space_group": "C2/m", "property": "band gap", "method": {"name": "HSE06, without phonons or spin–orbit coupling", "program": "dft", "known_error": "We have no test on such magnets, and in our tests on four magnetic dioxides of actinides HSE06 missed the measured gap by 0.3 eV on average."}, "notes": ["The least direct gap is taken within one spin.", "HSE06 with spin–orbit coupling isn't set up here for magnets.", "Spin–orbit coupling, which is left out, splits a partly filled f shell, and may change this gap markedly.", "Coordinates of k are in the reciprocal axes of the conventional cell.", "The remaining notes are on the crystal's structure and ground state.", "r²SCAN leaves the 4f electron of trivalent Ce at the Fermi level, which can make an insulator a metal. A partly filled 4f shell has several states in r²SCAN, and a calculation can end in one that is up to 0.1 eV per atom above the lowest.", "A partly filled 5f shell has several states in r²SCAN, and a calculation can end in one that is up to 0.1 eV per atom above the lowest, with another gap and another ranking of the magnetic orders.", "The ground state's moments on neptunium are the spins alone, without the orbital moments that spin–orbit coupling brings. The real moments on neptunium, and their order, may be quite different, or they may vanish.", "r²SCAN puts the filled 5f levels of neptunium too high and the empty ones too low, so the real gap may be much wider than r²SCAN's.", "r²SCAN+rVV10 can choose the wrong magnetic order, or give one to a crystal that really has none."], "caution": "Some of these results are doubtful; see the notes after them.", "values": {"band_gap_eV": 1.58, "gap_type": "indirect", "valence_top_at": "Γ", "conduction_bottom_at": "zone-boundary point k = (0, 1, 0)", "least_direct_gap_eV": 1.82, "least_direct_gap_at": "zone-boundary point k = (0, 1, 0)", "band_gap_with_spin_orbit_eV": null}, "structure": {"cell": {"a": 7.265, "b": 12.584, "c": 7.97, "beta": 107.69}, "sites": [["Rb", "2a", 0, 0, 0], ["Rb", "4g", 0, 0.3344, 0], ["Ce", "2d", 0, 0.5, 0.5], ["Np", "4h", 0, 0.1668, 0.5], ["S", "4i", 0.2286, 0, 0.6972], ["S", "8j", 0.2345, 0.3314, 0.6976]], "relaxed_in": "r²SCAN+rVV10", "starting_structure": "a calculated one from the Alexandria database"}, "ground_state": {"method": "r²SCAN+rVV10", "program": "dft", "energy_above_hull_meV_per_atom": 0, "band_gap_eV": 0.57, "magnetic_order": "ferromagnetic", "kind_of_order_is_decided_in_this_method": false}, "notes_on_the_results": {"notes": ["Both edges belong to the majority spin.", "HSE06's state is the lower of two that were found with the d or f orbitals filled differently, by 14 meV per atom.", "The remaining notes are on the crystal's structure and ground state.", "The magnetic order is undecided, since an order that lay near or below parallel spins in rougher runs has no final run on this structure."]}, "run_times": {"this_property": ["HSE06 single point with band energies, 2 runs (12 atoms, 3×3×3 k-mesh, bands at 7 k-points, spin-polarised): 4.8 to 6.2 min each on 16 vCPUs (AMD EPYC).", "PBEsol+U single point, 2 runs (12 atoms, 8 k-points, spin-polarised): 18 s to 3.3 min each on 4 vCPUs (AMD EPYC).", "PBEsol+U search for the lowest filling of the orbitals (12 atoms, 8 k-points, spin-polarised, light settings): 76 s on 4 vCPUs (Intel Xeon).", "Together these used 3.3 vCPU-hours."]}}